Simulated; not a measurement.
{"formula": "Sr2NiO3F", "space_group": "I4mm", "property": "plasma frequency and Fermi velocity", "method": {"name": "r²SCAN+U (U = 2.4 eV on Ni)", "program": "The DFT code and BoltzTraP2 26.3.1", "known_error": "In our tests on 28 metals, its plasma frequencies missed the measured ones by 13% in the median and were mostly too high, most of all in the magnets Fe and FeSn, at 1.7 and 2.6 times the measured."}, "notes": ["BoltzTraP2 interpolated the bands from 525 irreducible k-points. The sums over the Fermi surface are at 300 K, without spin–orbit coupling. The plasma frequency is Drude's, unscreened. All electrons are taken to have one mean free path λ, which isn't calculated. Correlations that make electrons heavier are left out.", "These figures depend on the U, and this method can leave a real Mott insulator metallic.", "These are the figures of the magnetic order that is given, and can change much with that order.", "The remaining notes are on the crystal's structure and ground state.", "r²SCAN+U can choose the wrong magnetic order, or give one to a crystal that really has none."], "caution": "Some of these results are doubtful; see the notes after them.", "structure": {"cell": {"a": 3.774, "c": 13.013}, "sites": [["Sr", "2a", 0, 0, 0], ["Sr", "2a", 0, 0, 0.2741], ["Ni", "2a", 0, 0, 0.6194], ["O", "2a", 0, 0, 0.4674], ["O", "4b", 0, 0.5, 0.1408], ["F", "2a", 0, 0, 0.8106]], "relaxed_in": "r²SCAN+U (U = 2.4 eV on Ni)", "starting_structure": "a calculated one from the Materials Project"}, "values": {"plasma_frequency_eV": 0.88, "rms_fermi_velocity_1e5_m_per_s": 1.19, "resistivity_times_mean_free_path_1e-16_ohm_m2": 97.1, "lowest_plasma_frequency_eV": 0.18, "highest_plasma_frequency_eV": 1.07, "resistivity_times_mean_free_path_along_best_axis_1e-16_ohm_m2": 66.6, "resistivity_times_mean_free_path_along_worst_axis_1e-16_ohm_m2": null, "spin_polarisation_of_current_percent": 100}, "ground_state": {"method": "r²SCAN+U", "program": "dft", "energy_above_hull_meV_per_atom": 36, "magnetic_order": "ferromagnetic", "kind_of_order_is_decided_in_this_method": false}, "notes_on_the_results": {"notes": ["The plasma frequency is 1.07 eV in the ab plane and 0.18 along c, with a root mean square of 0.88.", "The resistivity times λ is 66.6 × 10⁻¹⁶ Ω m² in the ab plane and 1100 along c, with a harmonic mean of 97.1. A product of over 999 isn't given as a value, since it is only rough, and the k-mesh's noise can make it far too low.", "The mean plasma frequency is 0.88 eV for the majority spin and 0.01 eV for the minority spin, which add in squares. In these sums the two spins have 0.28 and 0.00 states per eV and atom. With one relaxation time, the current's spin polarisation is 100%, in favour of the majority spin.", "A plasma frequency under 0.2 eV may be mostly the k-mesh's noise.", "In this method it has few carriers, whose number rests on a slight overlap of the bands, so these figures are only rough.", "The remaining notes are on the crystal's structure and ground state.", "The magnetic order is undecided, since the lowest states are too close to rank with confidence.", "The Ni ions lie on a symmetry axis and, by a rough count from the net moment, may have their d level partly filled. Uniform strains that split it led to no clearly lower state, but no run started from a Jahn–Teller distortion that alternates from ion to ion. So r²SCAN+U could have missed a gap that needs such a distortion, or an order of the orbitals or charges.", "The crystal comes out as a metal with its U, which suits insulators: a U favours moments, and an order of charges or orbitals that would open a gap can be missed."]}, "run_times": {"this_property": ["r²SCAN+U single point with band energies, 5 runs (7 atoms, 972 k-points, spin-polarised): from 16 s (bands at 87 k-points) to 24 s (bands at 320 k-points) on 16 vCPUs (AMD EPYC), summing to 99 s.", "BoltzTraP2, band interpolation and Boltzmann transport, 3 runs (7 atoms, 5 bands): from 6 s (525 irreducible k-points) to 9 s (87 irreducible k-points) on 4 vCPUs (AMD EPYC), summing to 23 s.", "Together these used 28 vCPU-minutes."]}}